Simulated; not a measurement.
{"material": "amorphous Hf₀.₆Sc₀.₄O₁.₈ on monolayer WSe₂", "family": "amorphous insulators on monolayer channels", "design": {"channel": "WSe2", "host": "Hf", "guest": "Sc", "share": 0.4, "nitrogen": 0}, "what": "one cell of amorphous Hf₀.₆Sc₀.₄O₁.₈", "formula": "Hf21Sc14O63", "method": "Quenched from the melt with the learned potential PET-MAD, which also gave the vibrations, and relaxed with its cell in r²SCAN (our DFT code). The gap with vibrations is from one snapshot, so its difference from the gap at rest is noisy. A gap is at Γ. It passes over one filled level for every 20 anions, and up to as many empty ones that are spread over fewer than ten atoms. The optical permittivity is from r²SCAN in VASP.", "check_against_measurements": {"summary": "This method failed its check, against 20 barriers for holes by photoemission on MoS₂ and WS₂ of one or more layers. A change of insulator was 1.31 eV off (root mean square), where 0.5 was allowed and predicting no change gives 1.28. The values were 1.0 eV off, and the worst, one each of TiO₂ and ZnO, 2.5 eV. Three changes of channel on silica were 0.95 eV off, against 0.57. Six conduction edges by internal photoemission were from 0.4 eV too low to 1.4 eV too high. These figures are from before hydrogen was tethered to the anions in the melt. The channel's gap, which the barrier for electrons subtracts, is unchecked, as are the density, the permittivity and the bonds.", "properties": {}}, "caveats": ["By our own rule, a cell is partly crystallised if its cations' strongest Bragg peak is over half a perfect crystal's. Glassy ones have 0.15 to 0.4 of it, and some lie between.", "The hybrid's gaps of these glasses can miss those of real films by about 2 eV either way. Silica's is 9.9 eV against a measured 8.9 (Afanas'ev and Stesmans, 2000)."], "quench_ps": 13.8, "partly_crystallised": false, "density_g_cm3": 7.111, "optical_permittivity_zz": 4.174, "gap_ev": {"r2scan": 4.334, "hse06": 5.53, "dielectric_dependent_pbe0": 6.191, "dielectric_dependent_pbe0_with_vibrations": 5.945}, "cations": {"Hf": {"anions_around": 6.19, "median_bond_angstrom": 2.098}, "Sc": {"anions_around": 6.071, "median_bond_angstrom": 2.127}}, "largest_force_left_ev_angstrom": 0.046, "structure_from_learned_potential": {"lattice_angstrom": [[10.865, 0.0, 0.0], [0.0, 10.865, 0.0], [0.0, 0.0, 10.865]], "sites_fractional": [["O", 0.2092, 0.51, 0.0828], ["Hf", 0.0706, 0.838, 0.2421], ["Hf", 0.7745, 0.013, 0.7167], ["Hf", 0.8813, 0.6123, 0.3423], ["O", 0.8635, 0.3041, 0.5359], ["O", 0.9136, 0.1252, 0.7723], ["O", 0.9578, 0.6864, 0.1746], ["Hf", 0.1815, 0.6014, 0.6995], ["Hf", 0.1668, 0.4372, 0.4523], ["Sc", 0.8091, 0.7808, 0.0623], ["O", 0.0316, 0.6959, 0.6621], ["O", 0.2585, 0.6041, 0.5261], ["Hf", 0.4915, 0.4649, 0.4254], ["Sc", 0.5981, 0.5693, 0.1112], ["O", 0.6519, 0.7035, 0.9827], ["O", 0.6536, 0.1593, 0.0151], ["O", 0.958, 0.7689, 0.3877], ["O", 0.1772, 0.0285, 0.9387], ["Hf", 0.5926, 0.7846, 0.2926], ["O", 0.2419, 0.0469, 0.2683], ["Sc", 0.4273, 0.8708, 0.7401], ["Hf", 0.8628, 0.9267, 0.4423], ["O", 0.5638, 0.4376, 0.2588], ["O", 0.5719, 0.1178, 0.423], ["O", 0.0384, 0.8696, 0.8277], ["Sc", 0.9709, 0.0115, 0.9268], ["O", 0.6518, 0.4082, 0.7859], ["O", 0.3741, 0.1589, 0.9437], ["O", 0.4731, 0.7759, 0.5977], ["Hf", 0.7988, 0.4945, 0.8852], ["O", 0.9275, 0.9285, 0.1107], ["O", 0.8955, 0.6615, 0.9319], ["Sc", 0.6153, 0.3029, 0.1328], ["O", 0.7729, 0.5657, 0.4837], ["O", 0.4297, 0.9778, 0.1243], ["O", 0.483, 0.7145, 0.1551], ["Hf", 0.5402, 0.1404, 0.8714], ["O", 0.434, 0.2602, 0.7566], ["O", 0.107, 0.2601, 0.4711], ["O", 0.6711, 0.8942, 0.1457], ["O", 0.2139, 0.7547, 0.3113], ["Sc", 0.1973, 0.8351, 0.9101], ["O", 0.7512, 0.2443, 0.2361], ["O", 0.1153, 0.4348, 0.6358], ["O", 0.6287, 0.1292, 0.7027], ["Hf", 0.0548, 0.2919, 0.9974], ["O", 0.5661, 0.5321, 0.5968], ["O", 0.3832, 0.7771, 0.922], ["Hf", 0.7416, 0.199, 0.4167], ["O", 0.698, 0.838, 0.6929], ["O", 0.6258, 0.3277, 0.5057], ["Sc", 0.2816, 0.0925, 0.0843], ["O", 0.4393, 0.2206, 0.1919], ["O", 0.7291, 0.6574, 0.2267], ["O", 0.1938, 0.2613, 0.1089], ["O", 0.4499, 0.4654, 0.0391], ["O", 0.3887, 0.0458, 0.6934], ["O", 0.1443, 0.7848, 0.0761], ["Hf", 0.0072, 0.2625, 0.6622], ["O", 0.5432, 0.9571, 0.8722], ["O", 0.9124, 0.898, 0.6238], ["O", 0.0264, 0.9884, 0.3673], ["O", 0.3173, 0.438, 0.338], ["O", 0.1198, 0.2691, 0.8283], ["Hf", 0.5248, 0.8492, 0.0241], ["Sc", 0.4737, 0.4352, 0.7258], ["Hf", 0.7507, 0.4325, 0.6197], ["Sc", 0.792, 0.0732, 0.1379], ["O", 0.9368, 0.1644, 0.039], ["Hf", 0.1691, 0.0832, 0.4474], ["Sc", 0.2598, 0.1443, 0.7946], ["O", 0.8144, 0.9202, 0.8863], ["Hf", 0.6451, 0.7036, 0.5816], ["O", 0.3463, 0.136, 0.4577], ["Hf", 0.0588, 0.6081, 0.0387], ["O", 0.1261, 0.095, 0.6421], ["Hf", 0.4764, 0.1872, 0.5805], ["O", 0.7848, 0.0342, 0.3155], ["O", 0.5034, 0.6529, 0.3998], ["Hf", 0.4316, 0.0653, 0.3024], ["O", 0.9622, 0.4477, 0.0011], ["O", 0.8035, 0.0744, 0.5405], ["O", 0.3444, 0.5395, 0.7916], ["O", 0.8893, 0.3911, 0.757], ["O", 0.4553, 0.8886, 0.3632], ["O", 0.3964, 0.3608, 0.5546], ["Sc", 0.8799, 0.7604, 0.7645], ["O", 0.1573, 0.6411, 0.8865], ["O", 0.0243, 0.5006, 0.3613], ["O", 0.713, 0.8072, 0.4367], ["Sc", 0.3331, 0.3814, 0.1625], ["Sc", 0.0997, 0.8811, 0.6487], ["Hf", 0.3303, 0.7661, 0.449], ["O", 0.2521, 0.7993, 0.7252], ["O", 0.2238, 0.907, 0.5079], ["O", 0.7076, 0.4389, 0.035], ["O", 0.7692, 0.6078, 0.7203], ["Sc", 0.3368, 0.5926, 0.9658]]}, "structure_after_r2scan": {"lattice_angstrom": [[10.632, -0.368, -0.109], [-0.368, 10.816, 0.142], [-0.109, 0.142, 10.952]], "sites_fractional": [["O", 0.2021, 0.4945, 0.0792], ["Hf", 0.0923, 0.8599, 0.2425], ["Hf", 0.7612, 0.0052, 0.7209], ["Hf", 0.8819, 0.6225, 0.3471], ["O", 0.8562, 0.3127, 0.5402], ["O", 0.9076, 0.1206, 0.7786], ["O", 0.9573, 0.6852, 0.1782], ["Hf", 0.1757, 0.6032, 0.7062], ["Hf", 0.1597, 0.4407, 0.4574], ["Sc", 0.8189, 0.7828, 0.0672], ["O", 0.0201, 0.6884, 0.6721], ["O", 0.248, 0.6038, 0.5316], ["Hf", 0.4852, 0.4615, 0.4229], ["Sc", 0.5965, 0.5741, 0.1059], ["O", 0.6523, 0.715, 0.9831], ["O", 0.6723, 0.1715, 0.0212], ["O", 0.9624, 0.7842, 0.3876], ["O", 0.1901, 0.026, 0.9337], ["Hf", 0.5871, 0.7846, 0.2836], ["O", 0.2366, 0.0109, 0.25], ["Sc", 0.4467, 0.8731, 0.7327], ["Hf", 0.8616, 0.9319, 0.4438], ["O", 0.5433, 0.4355, 0.2514], ["O", 0.5668, 0.1072, 0.4292], ["O", 0.0407, 0.8708, 0.8267], ["Sc", 0.9801, 0.0138, 0.9266], ["O", 0.638, 0.3764, 0.7977], ["O", 0.4026, 0.1548, 0.9367], ["O", 0.4605, 0.7664, 0.592], ["Hf", 0.8031, 0.4825, 0.8903], ["O", 0.9427, 0.9347, 0.1125], ["O", 0.8966, 0.6565, 0.941], ["Sc", 0.6234, 0.3013, 0.1422], ["O", 0.7714, 0.5707, 0.4916], ["O", 0.4481, 0.9764, 0.1248], ["O", 0.4799, 0.7153, 0.1434], ["Hf", 0.5702, 0.178, 0.8616], ["O", 0.4251, 0.2527, 0.7444], ["O", 0.0946, 0.2597, 0.4812], ["O", 0.6866, 0.8988, 0.1439], ["O", 0.2089, 0.7407, 0.3085], ["Sc", 0.2037, 0.8354, 0.9066], ["O", 0.7612, 0.2558, 0.2488], ["O", 0.1076, 0.4325, 0.6414], ["O", 0.6327, 0.1398, 0.6871], ["Hf", 0.077, 0.304, 0.9962], ["O", 0.5622, 0.5234, 0.6015], ["O", 0.3952, 0.7914, 0.9109], ["Hf", 0.7404, 0.1977, 0.4242], ["O", 0.6659, 0.8323, 0.6994], ["O", 0.6165, 0.328, 0.4971], ["Sc", 0.3016, 0.0925, 0.0755], ["O", 0.4433, 0.2121, 0.19], ["O", 0.7237, 0.6612, 0.2318], ["O", 0.2126, 0.2504, 0.1059], ["O", 0.4452, 0.4694, 0.03], ["O", 0.383, 0.0362, 0.6751], ["O", 0.1509, 0.7888, 0.0751], ["Hf", 0.9992, 0.2618, 0.666], ["O", 0.5754, 0.9839, 0.8616], ["O", 0.895, 0.886, 0.6283], ["O", 0.0208, 0.01, 0.3622], ["O", 0.3066, 0.4378, 0.3386], ["O", 0.1285, 0.263, 0.8293], ["Hf", 0.5431, 0.8673, 0.0128], ["Sc", 0.4569, 0.4326, 0.7259], ["Hf", 0.7446, 0.4313, 0.6228], ["Sc", 0.8067, 0.0823, 0.1442], ["O", 0.9535, 0.1694, 0.0369], ["Hf", 0.1607, 0.0895, 0.4593], ["Sc", 0.2672, 0.1379, 0.7915], ["O", 0.8199, 0.908, 0.8885], ["Hf", 0.6329, 0.7016, 0.5748], ["O", 0.3392, 0.1453, 0.4346], ["Hf", 0.0581, 0.6095, 0.0494], ["O", 0.1235, 0.0858, 0.6434], ["Hf", 0.4694, 0.1858, 0.5727], ["O", 0.7773, 0.0397, 0.3203], ["O", 0.5069, 0.6479, 0.4017], ["Hf", 0.4287, 0.0546, 0.3005], ["O", 0.9628, 0.4426, 0.9978], ["O", 0.8141, 0.0756, 0.5468], ["O", 0.3402, 0.5416, 0.7953], ["O", 0.883, 0.3828, 0.7594], ["O", 0.4528, 0.8802, 0.3612], ["O", 0.3815, 0.3597, 0.553], ["Sc", 0.8734, 0.7556, 0.7761], ["O", 0.1569, 0.6416, 0.893], ["O", 0.0155, 0.5046, 0.3689], ["O", 0.707, 0.8101, 0.4352], ["Sc", 0.3428, 0.3825, 0.1675], ["Sc", 0.093, 0.8729, 0.6496], ["Hf", 0.3168, 0.7691, 0.4528], ["O", 0.2514, 0.7963, 0.719], ["O", 0.2071, 0.9041, 0.4978], ["O", 0.705, 0.4456, 0.0409], ["O", 0.761, 0.596, 0.7346], ["Sc", 0.338, 0.5991, 0.9674]]}, "run_times": ["r²SCAN and HSE06 on the channel in our DFT code, 2 runs (3 to 12 atoms): 24 to 45 s each on 16 vCPUs (AMD EPYC, Intel Xeon).", "melt, quench and vibrations of the glass with PET-MAD, 6 runs (98 atoms): 1,134 to 1,281 s each on 4 vCPUs (Intel Xeon).", "r²SCAN relaxation of the glass in our DFT code, 6 runs (98 atoms): 154 to 332 s each on 16 vCPUs (AMD EPYC, Intel Xeon).", "levels of the glass in our DFT code, once with HSE06 and twice with dielectric-dependent PBE0, 6 runs (98 atoms): 350 to 711 s each on 16 vCPUs (AMD EPYC, Intel Xeon).", "melt and quench of the film with PET-MAD, 16 runs (138 atoms): 1,735 to 2,803 s each on 4 vCPUs (AMD EPYC).", "relaxation of the sheet on the film with PET-MAD and D3, 16 runs (174 atoms): 469 to 743 s each on 4 vCPUs (AMD EPYC).", "r²SCAN+rVV10 relaxation of the stack in our DFT code, 16 runs (174 atoms): 105 to 289 s each on 16 vCPUs (AMD EPYC, Intel Xeon)."]}